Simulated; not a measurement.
{"formula": "MgBe2Se3", "space_group": "Cc", "property": "phonon spectrum", "method": {"name": "harmonic phonons by finite displacements in r²SCAN", "program": "The DFT code for the forces and phonopy 4.13 for the interpolation, with our own scripts for the force constants and sums", "known_error": "In our tests of r²SCAN on insulators without moments, the highest optical frequency at Γ, without any longitudinal shift, was typically 1.3% from the measured one (91 crystals) and the entropy at 298 K 1.2% (62), with nine in ten within about 6 and 4%, but one soft polar mode was 30% too low."}, "notes": ["The force constants are from frozen waves at 6 distinct wavevectors, on a superlattice that is at least 13 Å across.", "The LO–TO splitting is from Born charges and ε∞ found by perturbation theory with r²SCAN.", "The optical frequencies at Γ are without the shift of the longitudinal modes.", "The sums over the modes are given whether or not the crystal survives to each temperature, and leave out anharmonicity and thermal expansion.", "An instability between the calculated wavevectors could be missed, as could a weak one to a uniform strain.", "The Debye temperature is that of a Debye spectrum with the same mean frequency, and can lie far from the usual one, which rests on the sound waves.", "The dispersion's lines are in the reciprocal axes of the conventional cell, and run from Γ up to the wave that doubles the primitive cell. A point with * is interpolated, which is least sure for the lowest branches, and can make a real mode imaginary. At ζ = 0 the longitudinal modes have their shift for that direction.", "Wavevectors q are in the reciprocal axes of the conventional cell. After ≡ comes the shortest equivalent one.", "The remaining notes are on the crystal's structure and ground state.", "The gap in r²SCAN is typically 20 to 30% too narrow, by our tests."], "structure": {"cell": {"a": 6.624, "b": 11.589, "c": 6.565, "beta": 108.44}, "sites": [["Mg", "4a", 0, 0.0877, 0], ["Be", "4a", 0.0024, 0.4167, 0.9946], ["Be", "4a", 0.4961, 0.2431, 0.9937], ["Se", "4a", 0.3549, 0.3986, 0.0964], ["Se", "4a", 0.3594, 0.2315, 0.6274], ["Se", "4a", 0.4054, 0.0803, 0.1305]], "relaxed_in": "r²SCAN", "starting_structure": "a calculated one from the Alexandria database"}, "values": {"has_imaginary_modes": false, "highest_frequency_cm-1": 545, "optical_frequencies_at_gamma_cm-1": [81, 84, 101, 109, 125, 129, 148, 149, 162, 166, 175, 181, 191, 195, 200, 287, 294, 302, 306, 309, 310, 384, 406, 416, 418, 439, 460, 462, 473, 486, 491, 507, 507], "highest_longitudinal_frequency_at_gamma_cm-1": 533, "frequencies_at_zone_boundary_cm-1": {"q = (0, 0, 1/2)": [60, 60, 67, 67, 99, 99, 127, 127, 143, 143, 151, 151, 162, 162, 173, 173, 198, 198, 288, 288, 302, 302, 319, 319, 394, 394, 420, 420, 452, 452, 484, 484, 493, 493, 517, 517], "q = (1, 0, 0) ≡ (0, 1, 0)": [63, 70, 77, 84, 93, 101, 107, 111, 130, 133, 142, 144, 158, 159, 181, 187, 201, 203, 287, 295, 305, 306, 310, 315, 382, 404, 418, 428, 431, 454, 468, 492, 499, 505, 529, 536], "q = (1/2, 1/2, 0)": [68, 75, 83, 92, 105, 109, 116, 130, 132, 137, 144, 148, 152, 156, 173, 188, 190, 191, 285, 292, 304, 306, 311, 316, 397, 400, 415, 420, 433, 454, 475, 486, 495, 505, 511, 532], "q = (1/2, 1/2, 1/2)": [74, 77, 80, 91, 95, 101, 109, 117, 125, 130, 139, 140, 155, 161, 174, 175, 203, 205, 291, 292, 302, 304, 312, 316, 388, 395, 407, 421, 430, 451, 485, 498, 508, 517, 521, 545], "q = (1, 0, 1/2) ≡ (0, 1, 1/2)": [80, 80, 96, 96, 109, 109, 122, 122, 125, 125, 141, 141, 166, 166, 172, 172, 188, 188, 288, 288, 303, 303, 318, 318, 394, 394, 414, 414, 440, 440, 484, 484, 504, 504, 531, 531]}, "dispersion_cm-1": {"(ζ, 0, 0)": {"ζ = 0": [0, 0, 0, 81, 84, 101, 109, 125, 129, 148, 150, 162, 166, 175, 181, 191, 195, 200, 289, 294, 304, 306, 310, 317, 401, 406, 417, 418, 440, 461, 473, 486, 486, 498, 507, 529], "ζ = 1/2*": [58, 66, 91, 96, 99, 106, 119, 123, 131, 139, 143, 151, 161, 168, 170, 180, 190, 190, 285, 291, 304, 305, 312, 315, 395, 402, 417, 420, 433, 452, 479, 489, 492, 498, 513, 533], "ζ = 1": [63, 70, 77, 84, 93, 101, 107, 111, 130, 133, 142, 144, 158, 159, 181, 187, 201, 203, 287, 295, 305, 306, 310, 315, 382, 404, 418, 428, 431, 454, 468, 492, 499, 505, 529, 536]}, "(0, ζ, 0)": {"ζ = 0": [0, 0, 0, 81, 84, 101, 109, 126, 129, 148, 149, 162, 166, 175, 181, 191, 195, 200, 287, 296, 302, 309, 309, 320, 384, 407, 416, 421, 439, 462, 472, 481, 491, 502, 507, 533], "ζ = 1/2*": [36, 51, 75, 87, 91, 98, 110, 113, 118, 138, 143, 148, 161, 174, 182, 192, 197, 200, 287, 296, 302, 309, 310, 317, 382, 407, 416, 423, 438, 458, 471, 487, 491, 507, 521, 531], "ζ = 1": [63, 70, 77, 84, 93, 101, 107, 111, 130, 133, 142, 144, 158, 159, 181, 187, 201, 203, 287, 295, 305, 306, 310, 315, 382, 404, 418, 428, 431, 454, 468, 492, 499, 505, 529, 536]}, "(0, 0, ζ)": {"ζ = 0": [0, 0, 0, 81, 84, 101, 110, 125, 129, 148, 149, 162, 166, 175, 181, 191, 195, 200, 290, 294, 306, 306, 310, 313, 391, 406, 418, 419, 460, 461, 473, 486, 486, 492, 507, 523], "ζ = 1/4*": [35, 38, 71, 75, 81, 106, 107, 123, 130, 151, 152, 158, 159, 176, 178, 183, 195, 197, 289, 291, 303, 304, 314, 317, 387, 403, 417, 424, 455, 455, 482, 482, 489, 496, 508, 523], "ζ = 1/2": [60, 60, 67, 67, 99, 99, 127, 127, 143, 143, 151, 151, 162, 162, 173, 173, 198, 198, 288, 288, 302, 302, 319, 319, 394, 394, 420, 420, 452, 452, 484, 484, 493, 493, 517, 517]}}, "density_of_states": {"bin_width_cm-1": 40, "percent_of_modes": [0, 6, 15, 15, 14, 0, 0, 17, 0, 4, 9, 6, 11, 4]}, "mean_frequency_cm-1": 270, "mean_frequency_by_element_cm-1": {"Mg": 265, "Be": 441, "Se": 157}, "debye_temperature_of_the_mean_frequency_K": 518, "widest_gap_cm-1": 80, "branch_groups": [{"branches": 18, "range_cm-1": [0, 205], "kinetic_energy_percent": {"Se": 89}}, {"branches": 6, "range_cm-1": [285, 320], "kinetic_energy_percent": {"Mg": 76, "Se": 22}}, {"branches": 12, "range_cm-1": [382, 545], "kinetic_energy_percent": {"Be": 93}}], "zero_point_energy_meV_per_atom": 50.2, "vibrational_free_energy_meV_per_atom": {"50 K": 50, "100 K": 47, "200 K": 34, "298 K": 12, "600 K": -94, "1000 K": -293}, "vibrational_entropy_J_per_K_mol_atoms": {"50 K": 2.2, "100 K": 7.5, "200 K": 17.5, "298 K": 25.3, "600 K": 41.2, "1000 K": 53.6}, "isochoric_heat_capacity_J_per_K_mol_atoms": {"50 K": 4.8, "100 K": 10.8, "200 K": 17.9, "298 K": 21.1, "600 K": 23.8, "1000 K": 24.5}, "isochoric_specific_heat_at_298_K_J_per_g_K": 0.453, "mean_on_site_force_constant_N_per_m": {"Mg": 112, "Be": 108, "Se": 146}, "rms_displacement_along_one_axis_at_298_K_Å": {"Mg": 0.106, "Be": 0.101, "Se": 0.088}, "rms_displacement_along_one_axis_at_0_K_Å": {"Mg": 0.058, "Be": 0.07, "Se": 0.041}, "rms_displacement_by_axis_at_298_K_Å": {"Mg": {"a": 0.106, "b": 0.104, "c": 0.109}, "Be": {"a": 0.101, "b": 0.1, "c": 0.102}, "Se": {"a": 0.088, "b": 0.087, "c": 0.09}}}, "ground_state": {"method": "r²SCAN", "program": "dft", "energy_above_hull_meV_per_atom": 51, "magnetic_order": "none"}, "notes_on_the_results": {"notes": ["The zone's boundary is listed only where a wave doubles the cell. The softest mode there has 84% of its kinetic energy on Se and 12% on Mg."]}, "run_times": {"this_property": ["r²SCAN single point, 37 runs (12 atoms, 4×4×4 k-mesh): 18 to 41 s each on 4 vCPUs (AMD EPYC), summing to 19 min.", "r²SCAN single point, 126 runs (24 atoms, 32 k-points): 12 to 27 s each on 16 vCPUs (AMD EPYC), summing to 32 min.", "r²SCAN DFPT permittivity and Born charges with their ground state (12 atoms, 36 k-points, further k-points of its own for the field's response): 27 s on 16 vCPUs (AMD EPYC).", "phonopy, phonon spectrum and thermal properties from given force constants (12 atoms): 5 s on 4 vCPUs (AMD EPYC).", "phonopy, phonon density of states from given force constants (12 atoms): 3 s on 4 vCPUs (AMD EPYC).", "phonopy, phonon dispersion from given force constants (12 atoms): 2 s on 4 vCPUs (AMD EPYC).", "Together these used 9.9 vCPU-hours."]}}